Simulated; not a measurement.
{"formula": "MgZrPd2Sb2", "space_group": "I-42d", "property": "band gap under pressure", "method": {"name": "r²SCAN, from cells of slightly less and more volume with the shape and atoms relaxed, at 0 K", "program": "dft", "known_error": "In our tests of r²SCAN on nine mostly stiff crystals without moments, the gap's dE/d ln V was on average 1.0 eV from the measured one and its dE/dP 7 meV per GPa, though a soft crystal's error per GPa can be many times that."}, "notes": ["The slopes leave out spin–orbit coupling, which can change them."], "caution": "Some of these results are doubtful; see the notes after them.", "structure": {"cell": {"a": 6.329, "c": 12.722}, "sites": [["Mg", "4a", 0, 0, 0], ["Zr", "4b", 0, 0, 0.5], ["Pd", "8d", 0.2576, 0.25, 0.125], ["Sb", "8c", 0, 0, 0.2469]], "relaxed_in": "r²SCAN", "starting_structure": "a calculated one from the Open Quantum Materials Database"}, "values": {"gap_slope_with_pressure_meV_per_GPa": -1.5, "gap_slope_with_log_volume_eV": 0.17, "least_direct_gap_slope_with_log_volume_eV": 0.37, "hydrostatic_bulk_modulus_GPa": 108}, "ground_state": {"method": "r²SCAN", "program": "dft", "energy_above_hull_meV_per_atom": 0, "band_gap_eV": 0.39, "band_gap_with_spin_orbit_eV": 0.37, "magnetic_order": "none"}, "notes_on_the_results": {"notes": ["With 1% less and more volume (steps of 0.01 in ln V), and the shape and atoms relaxed, the pressure changes by +1.10 and −1.05 GPa, which is a bulk modulus of 108 GPa. Each 1% of volume changes a by 0.33% and c by 0.35%.", "The r²SCAN gap changes by −2 meV when squeezed and by +2 meV when stretched, so dE/d ln V is 0.17 eV and dE/dP is −1.5 meV per GPa.", "The least direct gap changes by −4 meV when squeezed and by +4 meV when stretched, so its dE/d ln V is 0.37 eV and its dE/dP is −3.4 meV per GPa.", "A slope of under 1 eV in the volume is within the method's error, so even its sign is unsure.", "The remaining notes are on the crystal's structure and ground state.", "Without spin–orbit coupling, a narrow gap in r²SCAN of a compound of Sb, Te, Hg or Tl can be too wide as well as too narrow."]}, "run_times": {"this_property": ["r²SCAN relaxation in a fixed cell, 5 runs (12 atoms, 147 k-points): from 9 s (1 step) to 16 s (3 steps) on 16 vCPUs (AMD EPYC), summing to 63 s.", "r²SCAN single point with band energies, 3 runs (12 atoms, 5×5×5 k-mesh): from 49 s (bands at 32 k-points) to 53 s (bands at 33 k-points) on 4 vCPUs (AMD EPYC), summing to 2.6 min.", "Together these used 27 vCPU-minutes."]}}